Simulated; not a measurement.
{"formula": "TaAl3", "space_group": "I4/mmm", "property": "shifts of the vibrations at Γ with pressure", "method": {"name": "harmonic modes at Γ, from force constants by perturbation theory in r²SCAN, in cells with 2% less and more volume, with the shape and atoms relaxed", "program": "The DFT code, with our own scripts for the modes and their slopes", "known_error": "In our only test on a metal, Sb, the slope was nearly twice the measured one, while in 14 insulators without moments, half of 62 measured slopes, all under 10 cm⁻¹ per GPa, were met within 0.4."}, "notes": ["A Grüneisen parameter is −d ln ν/d ln V, and a slope is that times the frequency over the bulk modulus, both at zero pressure and 0 K.", "In our tests, two codes' Grüneisen parameters differed by up to 0.15 for lines above 170 cm⁻¹, and mostly by up to 0.4 for those from 90 to 150, and none under 90 was compared. For a line near 90 cm⁻¹ that pressure softens fast, they were −5.9 and −4.4.", "The k-points can move a metal's low modes far: in our tests a denser mesh raised one by half in one metal, and made a large imaginary one real in another.", "The values leave out spin–orbit coupling."], "caution": "Some of these results are doubtful; see the notes after them.", "structure": {"cell": {"a": 3.836, "c": 8.504}, "sites": [["Ta", "2a", 0, 0, 0], ["Al", "2b", 0, 0, 0.5], ["Al", "4d", 0, 0.5, 0.25]], "relaxed_in": "r²SCAN", "starting_structure": "a measured one from the Crystallography Open Database"}, "values": {"highest_mode_slope_cm-1_per_GPa": 4.0, "highest_mode_gruneisen_parameter": 1.56, "least_gruneisen_parameter_of_modes_from_50_cm-1": 1.5, "modes": [{"frequency_cm-1": 164, "symmetry": "A2u", "allowed_in": "infrared", "gruneisen_parameter": 1.5, "slope_cm-1_per_GPa": 1.8, "kinetic_energy_and_motion": "Al 78%, Ta 22%"}, {"frequency_cm-1": 216, "symmetry": "Eu", "allowed_in": "infrared", "gruneisen_parameter": 1.69, "slope_cm-1_per_GPa": 2.6, "kinetic_energy_and_motion": "Al 78%, Ta 22%"}, {"frequency_cm-1": 294, "symmetry": "B1g", "allowed_in": "Raman", "gruneisen_parameter": 1.59, "slope_cm-1_per_GPa": 3.3, "kinetic_energy_and_motion": "Al 100%"}, {"frequency_cm-1": 317, "symmetry": "A2u", "allowed_in": "infrared", "gruneisen_parameter": 1.98, "slope_cm-1_per_GPa": 4.4, "kinetic_energy_and_motion": "Al 91%"}, {"frequency_cm-1": 342, "symmetry": "Eu", "allowed_in": "infrared", "gruneisen_parameter": 1.61, "slope_cm-1_per_GPa": 3.9, "kinetic_energy_and_motion": "Al 92%"}, {"frequency_cm-1": 369, "symmetry": "Eg", "allowed_in": "Raman", "gruneisen_parameter": 1.56, "slope_cm-1_per_GPa": 4.0, "kinetic_energy_and_motion": "Al 100%"}], "bulk_modulus_GPa": 143, "percent_change_of_axes_for_1_percent_of_volume": {"a": 0.33, "c": 0.34}}, "ground_state": {"method": "r²SCAN", "program": "dft", "energy_above_hull_meV_per_atom": 0, "magnetic_order": "none"}, "notes_on_the_results": {"notes": ["If it's really a metal, free electrons largely hide the infrared lines.", "A separate calculation of its harmonic spectrum, by frozen waves, found no imaginary mode at its own wavevectors."]}, "run_times": {"this_property": ["r²SCAN relaxation in a fixed cell, 5 runs (4 atoms, 3,456 k-points, 1 step): 6 to 17 s each on 16 vCPUs, summing to 46 s.", "r²SCAN DFPT Γ-point phonons with their ground state, 3 runs (4 atoms, 3,200 k-points): 58 s to 1.8 min each on 16 vCPUs (AMD EPYC), summing to 3.7 min.", "Together these used 72 vCPU-minutes."]}}